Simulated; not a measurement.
{"formula": "Cu2HfTeSeS", "space_group": "C2/m", "property": "refractive index and optical absorption", "method": {"name": "r²SCAN by independent particles, moved to HSE06's gap, without excitons, local fields, phonons or spin–orbit coupling", "program": "dft", "known_error": "In our tests on 54 crystals with direct gaps over 1.2 eV, it missed the refractive index measured below the gap by 3% on average, while Abbe numbers were about a quarter too high, and absorption near the edge was often only half the measured."}, "notes": ["If p, d or f levels of Te form a band edge, spin–orbit coupling mixes them, which can shrink the spread between polarisations.", "The onsets share the error of HSE06's gap. In our tests on nine compounds of Cu with an early transition metal, HSE06 was usually too wide, by 0.3 eV on average, and in two such oxides of Ag it was within 0.25.", "Coordinates of k are in the reciprocal axes of the conventional cell.", "The remaining notes are on the crystal's structure and ground state.", "r²SCAN puts Cu's and Ag's filled d levels too high, so such a compound's gap is typically 0.6 to 1.1 eV too narrow, and can close."], "caution": "Some of these results are doubtful; see the notes after them.", "values": {"refractive_index_at_long_wavelengths": 3.15, "electronic_permittivity": 9.9, "refractive_index_at_589_nm": 3.42, "refractive_index_at_589_nm_by_polarisation": {"along b": 3.25, "nearly perpendicular to the bc plane": 3.3, "at 3° from c": 3.7}, "birefringence_at_long_wavelengths": 0.477, "birefringence_at_589_nm": 0.449, "abbe_number": null, "onset_of_direct_absorption_at_1_per_μm_eV": 1.07, "onset_above_band_gap_eV": 0.29, "onset_of_direct_absorption_at_10_per_μm_eV": 1.96, "direct_absorption_at_589_nm_per_μm": 14, "efficiency_of_an_ideal_solar_cell_0.5_μm_thick_by_direct_absorption_percent": 20.2}, "structure": {"cell": {"a": 19.816, "b": 3.913, "c": 7.259, "beta": 102.79}, "sites": [["Cu", "4i", 0.0496, 0, 0.1552], ["Cu", "4i", 0.2893, 0, 0.5784], ["Hf", "4i", 0.3597, 0, 0.9642], ["Te", "4i", 0.252, 0, 0.2174], ["Se", "4i", 0.0745, 0, 0.8303], ["S", "4i", 0.4078, 0, 0.6891]], "relaxed_in": "r²SCAN", "starting_structure": "a calculated one from the Open Quantum Materials Database"}, "ground_state": {"method": "r²SCAN", "program": "dft", "energy_above_hull_meV_per_atom": 70, "magnetic_order": "none"}, "notes_on_the_results": {"notes": ["Every transition is moved up by 0.44 eV, which makes the least direct gap 1.07 eV, as in HSE06. The band gap in HSE06 is 0.78 eV, and without phonons nothing is absorbed between the two.", "The transition across r²SCAN's least direct gap, at the zone-boundary point k = (1, 0, 0), is allowed: its Kane energy 2|p|²/m is 2.45 eV, as a mean over polarisations.", "Some polarisation reaches 1 per μm at 1.07 eV, and at 1.72 eV all of them do, a spread of 0.65 eV. The first polarisation lies along b and the last at 9° from c, 90° apart.", "Up to 8 eV, the mean ε₂, smoothed by 0.1 eV, has peaks of 3.4 at 1.2 eV, 9.9 at 3.2 eV, 8.3 at 4.6 eV and 7.4 at 6.5 eV.", "Light of 589 nm lies above the direct gap, so the index there is the real part of a complex one, which we haven't tested and which can change fast with the wavelength. The mean index rises by 0.1853 from 656 to 486 nm, for an Abbe number of 13.0, which doesn't count, since the crystal absorbs at or near those wavelengths.", "Sunlight (AM1.5G) offers 56.0 mA/cm² above the band gap of 0.78 eV, of which a film 500 nm thick on a mirror, with no reflection at its front, absorbs 44.8 by direct transitions. With only the radiative loss of a perfect absorber with that gap, a film's efficiency would be 20.2%.", "Spin–orbit coupling, which is left out, narrows the least direct gap by 0.08 eV, and may move the onsets by as much."]}, "run_times": {"this_property": ["HSE06 single point with band energies (12 atoms, 80 k-points, bands at 4 k-points): 37 s on 16 vCPUs (AMD EPYC).", "HSE06 single point (12 atoms, 80 k-points): 32 s on 16 vCPUs (AMD EPYC).", "r²SCAN single point with independent-particle optics (12 atoms, 135 k-points, 164 bands, k·p interpolation between the k-points): 4.1 min on 4 vCPUs (Intel Xeon).", "r²SCAN single point with independent-particle optics (12 atoms, 135 k-points, 1 k-point for the optics, 28 empty bands): 1.9 min on 4 vCPUs (Intel Xeon).", "Together these used 43 vCPU-minutes."]}}